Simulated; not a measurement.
{"formula": "Sr2AlNbO6", "space_group": "Fm-3m", "property": "point defect", "of": {"defect": "F on O's site"}, "method": {"name": "r²SCAN supercell at one k-point, searched from several starting structures in PBEsol, corrected for its size, and set against HSE06's band edges", "program": "VASP 6.6.1, with our DFT code for the band edges and the permittivity, and pydefect 0.10.1 for the correction"}, "notes": ["Charges from +1 to −1 were calculated, in a supercell of 60 atoms whose images lie 9.5 Å apart. There, at one mean-value k-point, away from Γ, VASP relaxed eight defect structures with PBEsol, and then, with r²SCAN, the best at each charge that the defect held. A relaxation stops, often at its first step in the second functional, once it is predicted to gain under 4 meV more in the first or 8 meV in the second, and that gain is counted. One that runs out of steps may have up to 50 meV left. The size correction (after Kumagai and Oba) uses a static permittivity of 26.", "Only the nearest neighbours are listed, so longer bonds may be left out. In such a compound of Nb, HSE06's gap may be too wide as well as too narrow, and the levels' depths err with it. The edges' error also passes into the formation energies of charged states, and of those with a shallow or localised carrier.", "The remaining notes are on the crystal's structure and ground state.", "In a wide-gap oxide of Ti, V, Nb, Ta, Mo or W, the gap in r²SCAN is typically 0 to 15% below the measured edge of absorption, by our tests."], "caution": "Some of these results are doubtful; see the notes after them.", "values": {"host_band_gap_eV": 4.51, "stable_charges": [1, 0], "further_charges_may_be_stable": true, "transition_levels": [{"charges": "+1/0", "above_valence_band_eV": 3.7, "below_conduction_band_eV": 0.81, "kind": "electron localised at the defect"}], "formation_energy_with_fermi_level_at_valence_band_top_eV": {"+1": -2.68, "0": 1.03}, "formation_energy_with_fermi_level_in_mid_gap_eV": -0.42, "growth_for_these_energies": {"favours_the_defect": "most", "chemical_potentials_from_elements_at_0_K_eV": {"F": -5.33, "O": -4.54}, "in_equilibrium_with": ["solid SrF₂ from the Materials Project", "solid SrNb₂O₄ from the Materials Project", "solid Sr₂Al₃O₆F (structure by analogy)"]}, "unpaired_electrons": {"+1": 0, "0": 1}, "capture_of_a_carrier": {"charge_before": 0, "captures": "hole", "zero_phonon_line_eV": 3.7, "relaxation_energy_eV": 0.96, "mean_phonon_energy_meV": 83, "huang_rhys_factor": 11.6, "classical_barrier_to_nonradiative_capture_eV": 1.95, "emission_peak_if_radiative_eV": 2.74, "emission_width_at_300_K_eV": 0.69}}, "structure": {"cell": {"a": 7.788}, "sites": [["Sr", "8c", 0.25, 0.25, 0.25], ["Al", "4a", 0, 0, 0], ["Nb", "4b", 0.5, 0.5, 0.5], ["O", "24e", 0.2455, 0, 0]], "relaxed_in": "r²SCAN", "starting_structure": "a calculated one from the Materials Cloud three-dimensional crystals database, as copied in the data set Massive Atomic Diversity"}, "ground_state": {"method": "r²SCAN", "program": "our DFT code", "energy_above_hull_meV_per_atom": 0, "magnetic_order": "none"}, "notes_on_the_results": {"notes": ["Aligned by the mean electrostatic potential, HSE06's valence-band top lies 0.76 eV below r²SCAN's, and its conduction-band bottom 0.31 eV above r²SCAN's, whose gap is 3.44 eV with the supercell's settings. Unless it is said below, a deep level stays put while those edges move, so its depth changes by that edge's shift.", "At the level (+1/0) the electron is localised on a single Nb (one with 1 F and 5 O neighbours). Its energy is taken from the orbital that it fills, in the distorted cell with that orbital empty, since r²SCAN would spread it out, and moves with the conduction-band bottom from r²SCAN to HSE06. It isn't known whether the defect can turn negative, since no starting structure put a second electron into the first one's distortion.", "At a charge of +1, it has 1 Al at 1.94 Å, 1 Nb at 2.21 Å and 4 Sr at 2.79 Å, where O had 1 Al at 1.91 Å, 1 Nb at 1.98 Å and 4 Sr at 2.75 Å. At a charge of 0 the defect has the localised electron. 75% of its orbital is on one Nb, with 6% on one O nearby. The Nb's 5 bonds to O, of 1.87 to 1.98 Å, lengthen by between 0.01 and 0.10 Å, and its bond to F, of 2.21 Å, shortens by 0.02 Å.", "At a charge of 0 the defect can capture a hole from the valence-band top, which frees 3.70 eV. The atoms then move, by 1.8 amu^½ Å in mass-weighted distance, and give 0.96 eV to phonons, so the emission peaks at 2.74 eV. Of that relaxation, 0.39 eV is the correction for the cell's size, mostly for the ions' polarisation beyond it. The motion and its forces are only those within the cell. By the forces that set off that motion, the phonons' mean energy is 83 meV, and so the Huang–Rhys factor is 12. That makes the band 0.67 eV wide at half its height in the cold, and 0.69 eV at 300 K. The two states' parabolas cross 1.9 eV up, which is the classical barrier to capture without light. Any error in HSE06's gap passes into these energies. Stiff modes rule the phonons' mean energy, so the Huang–Rhys factor is a lower bound. The hole is taken from its band's edge, though by this method it first traps itself in this crystal, by perhaps 0.22 eV, which would lower the zero-phonon line by as much. In our tests in GaN, this method's emission peaks were 0.15 to 0.9 eV too low.", "At a charge of −1 the extra electrons spread widely from each of the search's usual starting structures that settled in PBEsol, whose conduction band lies too low. So three distorted starting structures were relaxed again at a k-point where that band lies 0.05 eV higher. None gave a settled structure with those electrons localised in the gap. A DX centre isn't ruled out.", "By this method an electron also traps itself in the perfect crystal, by 0.37 eV, so no more than the rest of its depth binds it to the defect.", "F₂ and O₂ are taken as no richer than at 1000 K and 1 bar, and all else is at 0 K. With the Fermi level less than 2.68 eV above the valence-band top its energy is below zero, so it would form until it had pushed the Fermi level back."], "on_the_method": {"known_error": "Twenty donors' levels were 0.15 eV from measured ones on average, but the seven deeper than 0.1 eV were 0.4 off and the worst 1.4; formation energies were 0.5 eV off for Schottky and Frenkel pairs, nearly all in halides, and a like calculation of neutral oxygen vacancies was 0.8 eV off."}}, "run_times": {"this_property": ["Our DFT code, r²SCAN single point (10 atoms, 4×4×4 k-mesh): 4 s on 4 vCPUs (Intel Xeon 6975P-C).", "Our DFT code, HSE06 single point (10 atoms, 4×4×4 k-mesh): 8 s on 16 vCPUs (Intel Xeon).", "Our DFT code, r²SCAN single point with band energies (10 atoms, 6×6×6 k-mesh, bands at 4 k-points): 6 s on 4 vCPUs (Intel Xeon 6975P-C).", "Our DFT code, r²SCAN DFPT Γ-point phonons, permittivity and Born charges with their ground state (10 atoms, 4×4×4 k-mesh, further k-points of its own for the field's response): 24 s on 4 vCPUs (AMD EPYC).", "pydefect, finite-size charge corrections, 10 runs: 2 s each on 4 vCPUs (AMD EPYC), summing to 20 s.", "Its runs, timed or not, include those on the perfect crystal, and any on an element, but not those behind its hull of competing phases."]}}